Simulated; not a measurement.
{"formula": "CsCaAsS4", "space_group": "P2_1/m", "property": "orbital make-up of the electronic states", "method": {"name": "r²SCAN+rVV10, with Löwdin's projections of the states", "program": "our DFT code", "known_error": "In our tests on 61 crystals, our DFT code and VASP agreed within 0.05 eV on a centre and 1 point on a share nine times in ten, but another choice of orbitals often changes a share by 10 to 60% of itself, and typically moves a centre by 0.1 eV, or by 0.3 for an early metal's d and 0.7 for a metal's p."}, "notes": ["Our DFT code projects the states on free atoms' orbitals, made orthogonal by Löwdin's method, and our own script averages over energy, so counts and shares are approximate.", "A shell's centre is the mean energy of the middle 80% of its filled states, over all its element's atoms, and its marks are the means around their 10% and 90% points. Its count includes its share of the bonds, so a formally empty shell has one too.", "Energies are from the valence-band top, and states are counted down to −17 eV. A shell may have gaps between its marks, so its centre is a mean and needn't be a level. Weight in a distant band can pull a mark far out, and the centre too.", "The shares of the highest filled and the lowest empty state are means over any states that are degenerate with them. Those within 0.3 eV can differ, since a flatter band nearby can outweigh that state.", "The rest of the states lies in shells that aren't named, such as most elements' outer s, or in no orbital, as between the atoms. Most metals' empty p shells aren't projected on, so their neighbours' counts and shares take in part of that weight.", "The empty d shell of Ca is projected on for the shares, and not for the counts.", "The empty d shell of Cs isn't projected on, so the other atoms' shares take in part of that weight.", "The d shell of Ca is wide enough to take in part of the neighbours' states, so its weight in the filled states can be too high.", "These states are calculated without spin–orbit coupling, which would split Cs 5p.", "The remaining notes are on the crystal's structure and ground state.", "The gap in r²SCAN+rVV10 is typically 20 to 30% too narrow, by our tests."], "values": {"filled_shells": {"Cs 5p": {"electrons_per_atom": 6.0, "centre_eV": -7.38, "lower_mark_eV": -7.7, "upper_mark_eV": -7.0}, "As 4s": {"electrons_per_atom": 1.4, "centre_eV": -12.8, "lower_mark_eV": -15.2, "upper_mark_eV": -7.8}, "As 4p": {"electrons_per_atom": 2.8, "centre_eV": null, "lower_mark_eV": null, "upper_mark_eV": -3.8}, "S 3p": {"electrons_per_atom": 4.8, "centre_eV": -1.68, "lower_mark_eV": -4.8, "upper_mark_eV": -0.4}}, "shares_within_0.3_eV_of_the_valence_band_top_percent": {"S 3p": 96, "Ca 3d": 2, "the rest": 2}, "shares_within_0.3_eV_of_the_conduction_band_bottom_percent": {"S 3p": 54, "As 4s": 27, "Ca 3d": 9, "As 4p": 1, "the rest": 10}, "shares_of_the_highest_filled_state_percent": {"S 3p": 99, "the rest": 1}, "shares_of_the_lowest_empty_state_percent": {"S 3p": 54, "As 4s": 28, "Ca 3d": 7, "the rest": 10}}, "structure": {"cell": {"a": 6.524, "b": 6.801, "c": 9.292, "beta": 108.73}, "sites": [["Cs", "2e", 0.232, 0.25, 0.4354], ["Ca", "2e", 0.2672, 0.25, 0.9523], ["As", "2e", 0.7059, 0.25, 0.8298], ["S", "2e", 0.8992, 0.25, 0.6797], ["S", "2e", 0.9107, 0.25, 0.0641], ["S", "4f", 0.5093, 0.4979, 0.2075]], "relaxed_in": "r²SCAN+rVV10", "starting_structure": "a calculated one from the Alexandria database"}, "ground_state": {"method": "r²SCAN+rVV10", "program": "our DFT code", "energy_above_hull_meV_per_atom": 0, "magnetic_order": "none"}, "notes_on_the_results": {"notes": ["Part of As 4p lies far down, among the s bands, which pull its lower mark down to −12.2 eV, and can pull its centre too, which comes out at −6.66 eV, so neither is given as a value.", "The highest energy at which Cs 5p holds most of the states is −7.10 eV, and the next band begins 2.35 eV above that."]}, "run_times": {"this_property": ["Our DFT code, r²SCAN+rVV10 single point with density of states, 2 runs (14 atoms, 48 k-points, 504-point k-mesh for the density of states): 43 to 47 s each on 16 vCPUs (Intel Xeon).", "Of these, the runs added for the analysis of the shells (methods run: r²SCAN+rVV10) used 13 vCPU-minutes.", "Of these, the runs added for the analysis of the band edges (methods run: r²SCAN+rVV10) used 11 vCPU-minutes.", "A calculation may also rest on runs that weren't added for it."]}}